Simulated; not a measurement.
{"material": "amorphous SiO₂/largely crystalline HfO₂ with an oxide layer of 50% Li and 50% Ti", "family": "dipole layers between amorphous silica and largely crystalline hafnia", "design": {"dopant": "Li", "codopant": "Ti", "share": 50}, "added_cations_1e14_per_cm2": {"Li": 3.63, "Ti": 3.63}, "method": "Learned potentials made this structure. NEP89 quenched the two films, and PET-MAD relaxed them, and then, with every mass set to 25 u, melted the middle of the stack at 5000 K, held it at 3200 K for 4.5 ps, cooled it to 1400 K in 9 ps and then to 100 K, and relaxed it. r²SCAN at 500 eV (PAW, Γ point, dipole correction) then relaxed it for up to 12 steps, towards 0.12 eV/Å. Atoms tagged 0 stayed where the potentials put them, and those tagged 2 moved as one body. The undoped stacks' and crystalline oxides' values were calculated beforehand in the DFT code, with the same PAW files. A threshold shift is the vacuum step of a blank, which is the same stack with a layer of HfO₂, less this stack's.", "check_against_measurements": "This method missed its check: for six elements, differences between mean shifts were 0.32 V off, where 0.25 was allowed and predicting no change gives 0.44. That supports a large change's direction, and not its size. The other quantities are unchecked. No measured shift was compared for Li. Measured with Ti alone, in other stacks: about +0.25 V for 1 nm of its oxide (Maeng et al., Applied Physics Letters 96, 082905, 2010).", "limits": "There is no silicon channel, gate metal or fixed charge, and the layer was put at the interface by hand. The potentials have no explicit long-range electrostatics. PET-MAD's energies favour large dipoles more than r²SCAN's do, so it probably exaggerates differences between layers. The slab's free faces can set its gap. The melt's height is fixed by an assumed volume for each oxide, which the added thickness mostly repeats.", "note": "This is one small glass. Its step scatters from glass to glass by 0.6 to 1.2 V, depending on the layer, so only the mean of many is a prediction. A state's shares are as the DFT code divides it among the atoms, and another division would give other shares.", "zero_of_the_shifts": "The blank only adds HfO₂ to HfO₂, which should shift nothing, yet its vacuum step lies 0.26 ± 0.05 V from that of the stack with no layer, for an unknown cause. So the zero of these shifts is unsure by about that much, and those from the blank were mostly more negative than the measured ones.", "threshold_shift_of_all_cells_V": {"mean": -0.652, "standard_error": 0.075, "cells": 128, "mean_from_the_stack_with_no_layer": -0.387}, "r2SCAN": {"vacuum_step_hafnia_less_silica_eV": -1.601, "slab_gap_eV": 3.584, "highest_filled_state_shares": {"O": 0.94, "Si": 0.01, "Hf": 0.04, "Li": 0.0, "Ti": 0.02}, "lowest_empty_state_shares": {"O": 0.19, "Si": 0.02, "Hf": 0.01, "Li": 0.0, "Ti": 0.78}, "threshold_shift_V": 0.306, "largest_force_left_eV_per_angstrom": 0.094, "dopants": {"Li": {"effective_coordination_number": 3.56, "oxygen_bond_angstrom": 1.997, "share_of_its_oxygens_on_Si": 0.36, "share_of_its_oxygens_on_Hf": 0.93}, "Ti": {"effective_coordination_number": 4.02, "oxygen_bond_angstrom": 1.856, "share_of_its_oxygens_on_Si": 0.59, "share_of_its_oxygens_on_Hf": 0.59}}, "Si_O_Si_bridges": 41, "oxygens_on_one_Si": 14, "O_O_bonds": 0}, "structure_from_the_learned_potentials": {"cell_angstrom": [10.5, 10.5, 28.0], "elements": "O O Si O O O O Si O O O Si O O O Si O Si Si O O O O O O O Si O Si Si O O O Si O O Si O Si O Si O O O O Si O O Si O Si O O O O Si O O Si O O Si Si O O Si Si O Si Si O O O O Hf O O O O O O O O O Hf Hf O Hf Hf O O Hf O Hf O O O Hf O Hf Hf O O O O O O Hf Hf O O O Hf Hf O O Hf O Hf O O Hf O O O Hf O O O O Hf Hf O Hf O O O Hf O O O O Hf Hf O Li O O O O O Li O Ti Ti O Li O Li Ti Ti O", "tags": "100010011000011001001011001001101010111110011001111100111000010011110011221211122212221211122112112121212221221112121211222212211112221121112121111111111111111111", "positions_angstrom": [[6.305, 9.129, 9.758], [10.329, 9.98, 5.339], [3.38, 1.358, 6.042], [6.757, 5.049, 8.236], [0.994, 9.243, 9.61], [6.169, 8.656, 5.539], [4.841, 9.188, 7.722], [4.075, 6.649, 11.27], [3.011, 5.88, 12.21], [3.032, 5.545, 5.114], [8.821, 7.913, 5.415], [7.364, 7.682, 6.083], [7.902, 3.769, 6.267], [7.794, 5.58, 12.207], [3.123, 2.288, 10.199], [0.332, 0.782, 6.158], [10.494, 8.426, 7.448], [4.198, 2.108, 9.018], [10.331, 9.633, 8.537], [9.469, 2.91, 8.264], [9.183, 4.006, 10.654], [4.723, 3.605, 8.864], [4.791, 5.877, 10.019], [5.43, 1.046, 9.225], [10.488, 4.592, 6.559], [1.016, 7.548, 5.149], [10.254, 3.406, 9.592], [3.54, 8.05, 5.777], [9.413, 3.357, 6.703], [6.658, 6.508, 13.051], [7.815, 4.408, 16.682], [0.295, 0.471, 7.761], [0.549, 2.172, 10.345], [10.304, 8.426, 5.817], [8.284, 7.442, 10.217], [1.853, 0.997, 5.722], [2.356, 9.215, 10.502], [2.986, 8.161, 16.15], [1.905, 2.586, 11.187], [7.895, 2.892, 12.714], [3.51, 2.263, 13.722], [9.912, 2.078, 5.835], [6.963, 6.157, 5.779], [6.535, 3.965, 10.657], [0.801, 4.552, 9.024], [3.625, 4.202, 5.88], [1.872, 6.428, 7.28], [7.023, 0.114, 14.077], [7.686, 8.509, 9.148], [3.59, 10.04, 9.843], [5.73, 4.683, 9.452], [1.896, 9.855, 11.898], [3.558, 1.579, 7.649], [3.666, 2.724, 5.191], [1.423, 4.069, 11.612], [5.044, 9.956, 9.137], [4.872, 4.864, 16.681], [4.324, 0.111, 5.575], [2.386, 6.914, 5.796], [5.187, 4.408, 6.248], [7.48, 7.823, 7.682], [7.854, 4.04, 11.568], [4.714, 9.126, 6.12], [2.556, 3.998, 7.104], [3.127, 7.784, 10.632], [7.582, 2.839, 16.443], [1.431, 5.511, 12.353], [2.41, 1.946, 12.592], [6.7, 4.818, 6.625], [1.29, 4.928, 7.516], [6.143, 2.545, 15.665], [8.807, 9.702, 9.052], [6.459, 5.733, 22.821], [1.209, 8.487, 21.061], [4.711, 5.104, 18.684], [1.2, 5.76, 20.87], [0.18, 0.8, 13.87], [4.749, 2.598, 18.162], [10.417, 4.424, 19.051], [4.712, 8.489, 21.049], [4.711, 0.514, 20.864], [6.459, 0.483, 22.817], [7.748, 2.187, 17.926], [2.956, 5.735, 22.815], [9.961, 9.607, 21.358], [8.207, 1.77, 22.454], [2.767, 4.388, 19.27], [8.208, 7.019, 22.451], [1.214, 10.128, 18.571], [2.488, 1.352, 18.766], [0.33, 2.969, 15.33], [4.709, 1.772, 22.448], [4.707, 3.238, 21.059], [4.464, 0.716, 18.796], [8.353, 7.189, 16.109], [9.958, 8.172, 22.886], [0.238, 6.443, 11.725], [8.2, 0.364, 18.648], [6.456, 8.174, 22.873], [6.71, 6.106, 16.258], [4.708, 7.024, 22.443], [1.213, 10.095, 16.542], [6.456, 2.924, 22.882], [8.367, 10.256, 16.749], [1.204, 3.235, 21.058], [9.956, 5.73, 22.821], [8.214, 8.484, 21.061], [10.106, 0.739, 15.79], [9.954, 4.354, 21.351], [9.955, 2.922, 22.879], [5.933, 8.117, 15.895], [8.467, 2.082, 15.288], [1.014, 7.976, 15.94], [2.955, 4.355, 21.351], [9.835, 9.801, 19.278], [2.962, 8.174, 22.872], [4.473, 8.245, 17.385], [9.962, 0.482, 22.83], [1.26, 2.926, 18.578], [1.102, 5.9, 16.583], [2.956, 2.923, 22.878], [2.962, 9.607, 21.347], [8.214, 0.508, 20.873], [4.71, 5.759, 20.866], [0.886, 8.005, 18.135], [1.207, 1.771, 22.45], [2.963, 0.483, 22.815], [6.514, 4.571, 19.318], [3.515, 1.367, 15.077], [6.421, 10.123, 19.164], [4.187, 2.988, 16.299], [6.458, 4.356, 21.353], [8.205, 3.231, 21.058], [1.205, 7.021, 22.45], [10.482, 1.451, 17.889], [2.275, 3.473, 16.96], [8.206, 5.758, 20.869], [1.435, 6.16, 18.62], [3.344, 6.721, 18.454], [4.561, 10.237, 17.123], [1.204, 0.512, 20.869], [3.11, 9.501, 19.201], [6.465, 9.607, 21.348], [7.77, 8.897, 15.227], [1.003, 5.332, 13.897], [9.749, 2.582, 13.691], [5.37, 7.011, 12.206], [9.719, 8.976, 12.1], [1.447, 8.303, 14.029], [5.067, 2.21, 13.202], [6.271, 5.692, 14.355], [7.29, 6.458, 19.371], [3.158, 3.718, 14.481], [1.434, 4.298, 15.358], [6.757, 1.819, 13.909], [9.83, 9.224, 15.021], [8.243, 3.959, 18.684], [7.704, 7.753, 13.311], [3.17, 10.173, 15.728], [9.131, 7.349, 11.824], [0.576, 9.62, 13.171], [5.898, 6.803, 18.111]]}, "structure_after_r2SCAN": {"cell_angstrom": [10.5, 10.5, 28.0], "elements": "O O Si O O O O Si O O O Si O O O Si O Si Si O O O O O O O Si O Si Si O O O Si O O Si O Si O Si O O O O Si O O Si O Si O O O O Si O O Si O O Si Si O O Si Si O Si Si O O O O Hf O O O O O O O O O Hf Hf O Hf Hf O O Hf O Hf O O O Hf O Hf Hf O O O O O O Hf Hf O O O Hf Hf O O Hf O Hf O O Hf O O O Hf O O O O Hf Hf O Hf O O O Hf O O O O Hf Hf O Li O O O O O Li O Ti Ti O Li O Li Ti Ti O", "tags": "100010011000011001001011001001101010111110011001111100111000010011110011221211122212221211122112112121212221221112121211222212211112221121112121111111111111111111", "positions_angstrom": [[6.316, 9.111, 9.761], [10.329, 9.98, 5.339], [3.38, 1.358, 6.042], [6.757, 5.049, 8.236], [1.009, 9.233, 9.595], [6.169, 8.656, 5.539], [4.841, 9.188, 7.722], [4.108, 6.65, 11.271], [3.05, 5.903, 12.235], [3.032, 5.545, 5.114], [8.821, 7.913, 5.415], [7.364, 7.682, 6.083], [7.902, 3.769, 6.267], [7.819, 5.535, 12.188], [3.156, 2.248, 10.204], [0.332, 0.782, 6.158], [10.494, 8.426, 7.448], [4.219, 2.099, 9.01], [10.331, 9.633, 8.537], [9.469, 2.91, 8.264], [9.212, 3.982, 10.661], [4.723, 3.605, 8.864], [4.818, 5.862, 10.03], [5.452, 1.037, 9.211], [10.488, 4.592, 6.559], [1.016, 7.548, 5.149], [10.274, 3.398, 9.583], [3.54, 8.05, 5.777], [9.413, 3.357, 6.703], [6.697, 6.471, 13.025], [7.851, 4.331, 16.648], [0.295, 0.471, 7.761], [0.575, 2.168, 10.333], [10.304, 8.426, 5.817], [8.294, 7.403, 10.199], [1.853, 0.997, 5.722], [2.375, 9.197, 10.48], [3.057, 8.087, 16.136], [1.934, 2.564, 11.175], [7.922, 2.852, 12.708], [3.535, 2.206, 13.703], [9.912, 2.078, 5.835], [6.963, 6.157, 5.779], [6.553, 3.924, 10.647], [0.811, 4.553, 9.025], [3.625, 4.202, 5.88], [1.872, 6.428, 7.28], [7.095, 0.044, 14.053], [7.695, 8.493, 9.15], [3.611, 10.028, 9.839], [5.745, 4.666, 9.454], [1.92, 9.836, 11.88], [3.558, 1.579, 7.649], [3.666, 2.724, 5.191], [1.503, 4.064, 11.586], [5.064, 9.947, 9.136], [4.92, 4.791, 16.653], [4.324, 0.111, 5.575], [2.386, 6.914, 5.796], [5.187, 4.408, 6.248], [7.48, 7.823, 7.682], [7.875, 3.997, 11.556], [4.714, 9.126, 6.12], [2.556, 3.998, 7.104], [3.146, 7.767, 10.618], [7.632, 2.76, 16.413], [1.479, 5.49, 12.346], [2.418, 1.912, 12.585], [6.7, 4.818, 6.625], [1.29, 4.928, 7.516], [6.194, 2.461, 15.637], [8.811, 9.69, 9.062], [6.539, 5.678, 22.8], [1.289, 8.432, 21.039], [4.784, 5.028, 18.661], [1.28, 5.704, 20.848], [0.198, 0.747, 13.858], [4.805, 2.526, 18.129], [10.483, 4.349, 19.038], [4.792, 8.433, 21.028], [4.791, 0.458, 20.842], [6.539, 0.427, 22.795], [7.809, 2.103, 17.893], [3.036, 5.679, 22.794], [10.041, 9.551, 21.337], [8.287, 1.714, 22.432], [2.838, 4.322, 19.247], [8.288, 6.963, 22.43], [1.294, 10.057, 18.54], [2.56, 1.286, 18.746], [0.391, 2.918, 15.316], [4.789, 1.716, 22.426], [4.787, 3.182, 21.037], [4.542, 0.648, 18.772], [8.407, 7.099, 16.057], [10.038, 8.116, 22.864], [0.279, 6.409, 11.715], [8.28, 0.29, 18.625], [6.536, 8.119, 22.851], [6.756, 6.03, 16.22], [4.788, 6.968, 22.421], [1.28, 10.023, 16.516], [6.536, 2.868, 22.861], [8.416, 10.166, 16.733], [1.284, 3.179, 21.036], [10.036, 5.674, 22.8], [8.294, 8.428, 21.039], [10.156, 0.654, 15.78], [10.034, 4.298, 21.33], [10.035, 2.866, 22.857], [5.996, 8.054, 15.877], [8.527, 2.01, 15.269], [1.092, 7.91, 15.904], [3.035, 4.3, 21.33], [9.916, 9.737, 19.256], [3.042, 8.118, 22.851], [4.534, 8.18, 17.375], [10.042, 0.426, 22.808], [1.33, 2.855, 18.551], [1.179, 5.847, 16.572], [3.036, 2.868, 22.856], [3.042, 9.551, 21.326], [8.294, 0.452, 20.852], [4.79, 5.703, 20.844], [0.964, 7.942, 18.117], [1.287, 1.715, 22.428], [3.043, 0.427, 22.793], [6.59, 4.498, 19.292], [3.524, 1.314, 15.058], [6.498, 10.051, 19.139], [4.24, 2.918, 16.275], [6.538, 4.3, 21.331], [8.285, 3.175, 21.037], [1.285, 6.965, 22.428], [10.545, 1.375, 17.87], [2.333, 3.418, 16.936], [8.286, 5.703, 20.848], [1.508, 6.097, 18.601], [3.417, 6.653, 18.441], [4.624, 10.18, 17.095], [1.284, 0.456, 20.848], [3.203, 9.436, 19.172], [6.545, 9.551, 21.326], [7.823, 8.819, 15.208], [1.045, 5.292, 13.887], [9.772, 2.542, 13.712], [5.416, 7.01, 12.194], [9.748, 8.936, 12.071], [1.506, 8.263, 14.0], [5.096, 2.121, 13.192], [6.303, 5.643, 14.319], [7.378, 6.356, 19.318], [3.209, 3.671, 14.455], [1.49, 4.246, 15.341], [6.796, 1.742, 13.875], [9.881, 9.154, 14.998], [8.308, 3.867, 18.66], [7.759, 7.702, 13.286], [3.262, 10.089, 15.675], [9.168, 7.308, 11.794], [0.606, 9.576, 13.151], [5.968, 6.726, 18.08]]}, "run_times": ["melt and quench of 2 cells with the learned potential PET-MAD, 64 runs (162 atoms): 2,114 to 5,623 s each on 4 vCPUs (AMD EPYC, Intel Xeon).", "r²SCAN relaxation, 128 runs (162 atoms): 72 to 1,006 s each on 16 vCPUs (AMD EPYC, Intel Xeon).", "HSE06 single point, 4 runs (162 atoms): 407 to 1,090 s each on 16 vCPUs (AMD EPYC, Intel Xeon)."]}